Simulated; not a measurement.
{"formula": "CeVO4", "space_group": "I4_1/amd", "property": "the elastic constants, and the bulk, shear and Young's moduli", "method": {"name": "small strains, starting from the crystal as relaxed in LDA", "program": "our DFT code", "run_in": "LDA", "as_run": ["Our DFT code strained the relaxed crystal, in LDA."], "in_general": "The cell is strained slightly along each independent direction, its atoms are relaxed, and the elastic constants are read from the stresses, in the ground state's own method and magnetic order. The moduli are Hill's means for a dense polycrystal at 0 K. They say how a perfect crystal gives at first, and nothing of when it yields or breaks. Our DFT code, VASP or ABINIT gives the forces and stresses, and our own scripts fit the constants to them. Outside our DFT code they also relax the atoms, and they correct VASP's stress for its cutoff.", "caveats": ["The ground state's runs didn't search the filling of the open d or f shell, so a state of lower energy, perhaps with a gap, may have been missed."]}, "notes": ["Our DFT code strained the relaxed crystal, in LDA."], "caution": "Some of these results are doubtful; see the notes after them.", "structure": {"origin_choice": 2, "cell": {"a": 7.188, "c": 6.347}, "sites": [["Ce", "4a", 0, 0.75, 0.125], ["V", "4b", 0, 0.25, 0.375], ["O", "16h", 0, 0.0673, 0.2016]], "relaxed_in": "LDA", "starting_structure": "a measured one from the Crystallography Open Database"}, "values": {"bulk_modulus_in_GPa": 137, "shear_modulus_in_GPa": 45, "Young's_modulus_in_GPa": 122}, "notes_on_the_results": {"notes": ["Elastic constants in GPa (atoms relaxed under strains of about 2%, x along a and y in the plane of a and b): C₁₁ = 246, C₁₂ = 45.8, C₁₃ = 88.4, C₃₃ = 326, C₄₄ = 39.9, C₆₆ = 11.8.", "A polycrystal, by Hill's mean: bulk modulus 137 GPa, shear modulus 45.1 GPa, Young's modulus 122 GPa, Poisson's ratio 0.35. The crystal is so anisotropic that the mean is only a rough guide, since Reuss's and Voigt's bounds put the shear modulus between 32.2 and 58.0 GPa."]}, "run_times": {"this_calculation": ["Our DFT code, LDA relaxation in a fixed cell for the elastic constants, 5 runs (12 atoms, 12×12×12 k-mesh, spin-polarised): from 64 s (2 steps) to 8.4 min (7 steps) on 16 vCPUs, summing to 20 min."]}}